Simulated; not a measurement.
{"formula": "Ti5IrZn2", "space_group": "I4/mmm", "property": "orbital make-up of the electronic states", "method": {"name": "r²SCAN, with Löwdin's projections of the states", "program": "our DFT code", "known_error": "In our tests on 61 crystals, our DFT code and VASP agreed within 0.05 eV on a centre and 1 point on a share nine times in ten, but another choice of orbitals often changes a share by 10 to 60% of itself, and typically moves a centre by 0.1 eV, or by 0.3 for an early metal's d and 0.7 for a metal's p."}, "notes": ["Our DFT code projects the states on free atoms' orbitals, made orthogonal by Löwdin's method, and our own script averages over energy, so counts and shares are approximate.", "A shell's centre is the mean energy of the middle 80% of its filled states, over all its element's atoms, and its marks are the means around their 10% and 90% points. Its count includes its share of the bonds, so a formally empty shell has one too.", "In our tests against measurement (in arXiv:1505.05245 and arXiv:2007.11150), r²SCAN put the d states of Zn and Cd 1.6 to 3.2 eV too high.", "Energies are from the Fermi level, and states are counted down to −12 eV, or −17 for Ti 3d and Zn 3d. A shell may have gaps between its marks, so its centre is a mean and needn't be a level. Weight in a distant band can pull a mark far out, and the centre too.", "Densities of states are of both spins, and are converged to about 5%, except beside narrow peaks and in dips. Those at the Fermi level are averaged over about 0.1 eV, so beside a steep edge they take in its tail.", "The rest of the states lies in shells that aren't named, such as most elements' outer s, or in no orbital, as between the atoms. Most metals' empty p shells aren't projected on, so their neighbours' counts and shares take in part of that weight.", "These states are calculated without spin–orbit coupling, which would split Ir 5d.", "The remaining notes are on the crystal's structure and ground state.", "r²SCAN can give a metal moments that are too large, or that the real one lacks, and can choose the wrong order."], "values": {"filled_shells": {"Ti 3d": {"electrons_per_atom": 3.0, "centre_eV": -1.59, "lower_mark_eV": -4.2, "upper_mark_eV": -0.3}, "Ir 5d": {"electrons_per_atom": 7.9, "centre_eV": -3.59, "lower_mark_eV": -4.3, "upper_mark_eV": -2.4}, "Zn 3d": {"electrons_per_atom": 9.9, "centre_eV": -7.23, "lower_mark_eV": -7.4, "upper_mark_eV": -7.0}}, "states_at_the_fermi_level_per_eV_per_atom": 0.62, "mean_states_per_eV_per_atom_in_ranges_from_the_fermi_level": {"−1.5 to 0 eV": 0.95, "−0.3 to 0 eV": 0.78, "0 to 0.3 eV": 0.58, "0 to 1.5 eV": 1.12}, "shares_at_the_fermi_level_percent": {"Ti 3d": 83, "Ir 5d": 2, "Zn 3d": 1, "the rest": 14}, "states_at_the_fermi_level_per_eV_per_atom_of_its_element": {"Ti 3d": 0.82, "Ir 5d": 0.11, "Zn 3d": 0.016}}, "structure": {"cell": {"a": 4.458, "c": 12.477}, "sites": [["Ti", "2a", 0, 0, 0], ["Ti", "8g", 0, 0.5, 0.1241], ["Ir", "2b", 0, 0, 0.5], ["Zn", "4e", 0, 0, 0.2463]], "relaxed_in": "r²SCAN", "starting_structure": "a calculated one from the Alexandria database"}, "ground_state": {"method": "r²SCAN", "program": "our DFT code", "energy_above_hull_meV_per_atom": 40, "magnetic_order": "antiferromagnetic"}, "notes_on_the_results": {"notes": ["Within 1.5 eV of the Fermi level the density of states, per eV and atom and averaged over about 0.1 eV, is highest (1.66) at +1.10 eV. Within 1.5 eV of the Fermi level it is lowest (0.55) at +0.15 eV."]}, "run_times": {"this_property": ["Our DFT code, r²SCAN single point with density of states (16 atoms, 405 k-points, 2,048-point k-mesh for the density of states, spin-polarised): 5.5 min on 16 vCPUs (AMD EPYC)."]}}